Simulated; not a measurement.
{"formula": "Tl2MgF8", "space_group": "C2/m", "property": "orbital make-up of the electronic states", "method": {"name": "r²SCAN, with Löwdin's projections of the states", "program": "our DFT code", "known_error": "In our tests on 61 crystals, our DFT code and VASP agreed within 0.05 eV on a centre and 1 point on a share nine times in ten, but another choice of orbitals often changes a share by 10 to 60% of itself, and typically moves a centre by 0.1 eV, or by 0.3 for an early metal's d and 0.7 for a metal's p."}, "notes": ["Our DFT code projects the states on free atoms' orbitals, made orthogonal by Löwdin's method, and our own script averages over energy, so counts and shares are approximate.", "A shell's centre is the mean energy of the middle 80% of its filled states, over all its element's atoms, and its marks are the means around their 10% and 90% points. Its count includes its share of the bonds, so a formally empty shell has one too.", "What a shell has below the lowest energy that is counted, as in the 2s bands of N, O and F, is left out, so its count can be short.", "Energies are from the valence-band top, and states are counted down to −12 eV, or −17 for Tl 6s. A shell may have gaps between its marks, so its centre is a mean and needn't be a level. Weight in a distant band can pull a mark far out, and the centre too.", "The shares of the highest filled and the lowest empty state are means over any states that are degenerate with them. Those within 0.3 eV can differ, since a flatter band nearby can outweigh that state.", "The rest of the states lies in shells that aren't named, such as most elements' outer s, or in no orbital, as between the atoms. Most metals' empty p shells aren't projected on, so their neighbours' counts and shares take in part of that weight.", "These states are calculated without spin–orbit coupling, which would split Tl 6p.", "The remaining notes are on the crystal's structure and ground state.", "The gap of a halide in r²SCAN is typically 25 to 35% too narrow, by our tests."], "structure": {"cell": {"a": 9.101, "b": 6.9, "c": 4.789, "beta": 107.27}, "sites": [["Tl", "4i", 0.3245, 0, 0.5991], ["Mg", "2a", 0, 0, 0], ["F", "4i", 0.1355, 0, 0.7601], ["F", "4i", 0.4243, 0, 0.2217], ["F", "8j", 0.1431, 0.1915, 0.2608]], "relaxed_in": "r²SCAN", "starting_structure": "a calculated one from the Alexandria database"}, "values": {"filled_shells": {"Tl 6s": {"electrons_per_atom": 0.6, "centre_eV": -4.63, "lower_mark_eV": -5.2, "upper_mark_eV": -3.8}, "Tl 6p": {"electrons_per_atom": 0.5, "centre_eV": -2.51, "lower_mark_eV": -3.2, "upper_mark_eV": -1.5}, "F 2p": {"electrons_per_atom": 5.6, "centre_eV": -1.46, "lower_mark_eV": -3.7, "upper_mark_eV": -0.3}}, "shares_within_0.3_eV_of_the_valence_band_top_percent": {"F 2p": 98, "the rest": 1}, "shares_within_0.3_eV_of_the_conduction_band_bottom_percent": {"Tl 6s": 56, "F 2p": 22, "Tl 6p": 2, "the rest": 20}, "shares_of_the_highest_filled_state_percent": {"F 2p": 99, "the rest": 1}, "shares_of_the_lowest_empty_state_percent": {"Tl 6s": 58, "F 2p": 19, "Tl 6p": 1, "the rest": 23}}, "ground_state": {"method": "r²SCAN", "program": "our DFT code", "energy_above_hull_meV_per_atom": 16, "magnetic_order": "none"}, "run_times": {"this_property": ["Our DFT code, r²SCAN single point with density of states (11 atoms, 150 k-points, 1,200-point k-mesh for the density of states): 23 s on 16 vCPUs (Intel Xeon)."]}}